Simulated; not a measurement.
{"material": "amorphous Ti₀.₉Al₀.₁O₁.₁₉N₀.₅₁ on GaN", "family": "amorphous insulators on GaN and silicon carbide", "design": {"channel": "GaN", "host": "Ti", "guest": "Al", "share": 0.1, "nitrogen": 0.3}, "what": "one periodic stack of amorphous Ti₀.₉Al₀.₁O₁.₁₉N₀.₅₁ and GaN(0001), with two interfaces", "formula": "Al4Ga120Ti39H18N144O57", "method": "Quenched from the melt with the learned potential PET-MAD, and partly relaxed in r²SCAN with the channel's inner planes held. The barriers use this stack's line-up, HSE06 edges for the channel, and dielectric-dependent PBE0 edges for the vibrating glass. The channel is two mirrored halves, whose backs are capped with hydrogen and face each other across a gap.", "check_against_measurements": {"summary": "Barriers for holes were compared with 18 photoemission values from three groups, mostly of simple oxides on GaN. A change of insulator within one group's values was 0.63 eV off, against 1.03 eV for predicting no change, but among the metal oxides alone it was hardly better than predicting no change. Barriers for electrons failed the same check (1.6 eV off, no better than no change), and oxynitrides, the interface's own dipole and the other properties are unchecked.", "properties": {"barrier for holes": {"bar": "missed, with an error in a change of 0.63 eV, where 0.5 was allowed and predicting no change gives 1.03", "least_change_taken_as_resolved": "0.65 eV"}}, "failed": {"barrier for electrons": "an error in a change of 1.63 eV, against a bar of 0.50 and 1.60 for predicting no change"}}, "known_limit": "Against 12 measured cases on GaN and SiC, ten of this method's conduction edges were within about 0.8 eV, as often high as low. MgO's was about 3 eV too low, and that of an oxide of Al and Ti 1.5 eV too high. So a change in the barrier for electrons between insulators was no better than predicting none.", "caveats": ["By our own rule, a cell is partly crystallised if its cations' strongest Bragg peak is over half a perfect crystal's. Glassy ones have 0.15 to 0.4 of it, and some lie between.", "The hybrid's gaps of these glasses can miss those of real films by about 2 eV either way. Silica's is 9.9 eV against a measured 8.9 (Afanas'ev and Stesmans, 2000), and MgO's barriers on GaN are 2.3 eV for holes and 0.1 for electrons, against a measured 1.2 and 2.8 (Supardan and colleagues, 2019)."], "why_null": "On GaN, this method put the conduction edge about 3 eV too low for MgO, and 1.5 eV too high for an oxide of Al and Ti, so it gives no barrier for electrons for insulators like those.", "against_photoemission": "This very pair wasn't compared. In the check's TiO₂ on GaN, the insulator's conduction edge over the channel's valence edge is 0.53 eV above one group's measured value, and the barrier for holes is 0.34 eV above one group's measured value. Nitrogen moves the valence edge, and this design may miss by another amount.", "quench_ps": 13.8, "partly_crystallised": false, "strongest_bragg_peak_of_the_cations": 0.315, "barriers_ev": {"electrons": null, "holes": -0.085}, "r2scan_gap_at_one_k_point_ev": 2.127, "largest_force_left_ev_angstrom": 0.087, "structure_from_learned_potential": {"lattice_angstrom": [[9.567, 5.524, 0.0], [-9.567, 5.524, 0.0], [0.0, 0.0, 45.62]], "sites_fractional": [["Ga", 0.9957, 0.4997, 0.6158], ["Ga", 0.1625, 0.8352, 0.6161], ["Ga", 0.9969, 0.9998, 0.6159], ["Ga", 0.1635, 0.3325, 0.6133], ["Ga", 0.3336, 0.6677, 0.6146], ["Ga", 0.333, 0.1668, 0.6144], ["Ga", 0.498, 0.4994, 0.6132], ["Ga", 0.667, 0.8348, 0.6152], ["Ga", 0.497, 0.9987, 0.6146], ["Ga", 0.6656, 0.3338, 0.6157], ["Ga", 0.8311, 0.6663, 0.6153], ["Ga", 0.8307, 0.1664, 0.6153], ["N", 0.1644, 0.6679, 0.6027], ["N", 0.3302, 0.9983, 0.601], ["N", 0.1656, 0.1657, 0.601], ["N", 0.3305, 0.4999, 0.6002], ["N", 0.499, 0.8341, 0.6006], ["N", 0.4993, 0.3325, 0.6003], ["N", 0.6652, 0.6673, 0.6011], ["N", 0.8328, 0.0017, 0.6005], ["N", 0.6633, 0.1658, 0.6013], ["N", 0.8309, 0.4995, 0.6007], ["N", 0.9979, 0.8341, 0.6009], ["N", 0.997, 0.3344, 0.6008], ["Ga", 0.1662, 0.6669, 0.5588], ["Ga", 0.3328, 0.9995, 0.5582], ["Ga", 0.1664, 0.166, 0.5582], ["Ga", 0.333, 0.5, 0.5577], ["Ga", 0.5003, 0.8336, 0.5581], ["Ga", 0.5002, 0.3329, 0.5579], ["Ga", 0.6671, 0.6672, 0.5582], ["Ga", 0.8336, 0.0004, 0.5582], ["Ga", 0.6663, 0.1666, 0.5584], ["Ga", 0.833, 0.4998, 0.5583], ["Ga", 0.9999, 0.8337, 0.5584], ["Ga", 0.9992, 0.3335, 0.5581], ["N", 0.0, 0.5, 0.5441], ["N", 0.1667, 0.8333, 0.5441], ["N", 0.0, 0.0, 0.5441], ["N", 0.1667, 0.3333, 0.5441], ["N", 0.3333, 0.6667, 0.5441], ["N", 0.3333, 0.1667, 0.5441], ["N", 0.5, 0.5, 0.5441], ["N", 0.6667, 0.8333, 0.5441], ["N", 0.5, 0.0, 0.5441], ["N", 0.6667, 0.3333, 0.5441], ["N", 0.8333, 0.6667, 0.5441], ["N", 0.8333, 0.1667, 0.5441], ["Ga", 0.0, 0.5, 0.5012], ["Ga", 0.1667, 0.8333, 0.5012], ["Ga", 0.0, 0.0, 0.5012], ["Ga", 0.1667, 0.3333, 0.5012], ["Ga", 0.3333, 0.6667, 0.5012], ["Ga", 0.3333, 0.1667, 0.5012], ["Ga", 0.5, 0.5, 0.5012], ["Ga", 0.6667, 0.8333, 0.5012], ["Ga", 0.5, 0.0, 0.5012], ["Ga", 0.6667, 0.3333, 0.5012], ["Ga", 0.8333, 0.6667, 0.5012], ["Ga", 0.8333, 0.1667, 0.5012], ["N", 0.1667, 0.6667, 0.4871], ["N", 0.3333, 1.0, 0.4871], ["N", 0.1667, 0.1667, 0.4871], ["N", 0.3333, 0.5, 0.4871], ["N", 0.5, 0.8333, 0.4871], ["N", 0.5, 0.3333, 0.4871], ["N", 0.6667, 0.6667, 0.4871], ["N", 0.8333, 1.0, 0.4871], ["N", 0.6667, 0.1667, 0.4871], ["N", 0.8333, 0.5, 0.4871], ["N", 0.0, 0.8333, 0.4871], ["N", 1.0, 0.3333, 0.4871], ["Ga", 0.1667, 0.6667, 0.4442], ["Ga", 0.3333, 1.0, 0.4442], ["Ga", 0.1667, 0.1667, 0.4442], ["Ga", 0.3333, 0.5, 0.4442], ["Ga", 0.5, 0.8333, 0.4442], ["Ga", 0.5, 0.3333, 0.4442], ["Ga", 0.6667, 0.6667, 0.4442], ["Ga", 0.8333, 1.0, 0.4442], ["Ga", 0.6667, 0.1667, 0.4442], ["Ga", 0.8333, 0.5, 0.4442], ["Ga", 0.0, 0.8333, 0.4442], ["Ga", 1.0, 0.3333, 0.4442], ["N", 0.0, 0.5, 0.4302], ["N", 0.1667, 0.8333, 0.4302], ["N", 0.0, 0.0, 0.4302], ["N", 0.1667, 0.3333, 0.4302], ["N", 0.3333, 0.6667, 0.4302], ["N", 0.3333, 0.1667, 0.4302], ["N", 0.5, 0.5, 0.4302], ["N", 0.6667, 0.8333, 0.4302], ["N", 0.5, 0.0, 0.4302], ["N", 0.6667, 0.3333, 0.4302], ["N", 0.8333, 0.6667, 0.4302], ["N", 0.8333, 0.1667, 0.4302], ["Ga", 0.0, 0.5, 0.3873], ["Ga", 0.1667, 0.8333, 0.3873], ["Ga", 0.0, 0.0, 0.3873], ["Ga", 0.1667, 0.3333, 0.3873], ["Ga", 0.3333, 0.6667, 0.3873], ["Ga", 0.3333, 0.1667, 0.3873], ["Ga", 0.5, 0.5, 0.3873], ["Ga", 0.6667, 0.8333, 0.3873], ["Ga", 0.5, 0.0, 0.3873], ["Ga", 0.6667, 0.3333, 0.3873], ["Ga", 0.8333, 0.6667, 0.3873], ["Ga", 0.8333, 0.1667, 0.3873], ["N", 0.1667, 0.6667, 0.3733], ["N", 0.3333, 1.0, 0.3733], ["N", 0.1667, 0.1667, 0.3733], ["N", 0.3333, 0.5, 0.3733], ["N", 0.5, 0.8333, 0.3733], ["N", 0.5, 0.3333, 0.3733], ["N", 0.6667, 0.6667, 0.3733], ["N", 0.8333, 1.0, 0.3733], ["N", 0.6667, 0.1667, 0.3733], ["N", 0.8333, 0.5, 0.3733], ["N", 0.0, 0.8333, 0.3733], ["N", 1.0, 0.3333, 0.3733], ["H", 0.3333, 1.0, 0.3509], ["H", 0.1667, 0.1667, 0.3509], ["H", 0.3333, 0.5, 0.3509], ["H", 0.5, 0.8333, 0.3509], ["H", 0.6667, 0.6667, 0.3509], ["H", 0.6667, 0.1667, 0.3509], ["H", 0.8333, 0.5, 0.3509], ["H", 0.0, 0.8333, 0.3509], ["H", 1.0, 0.3333, 0.3509], ["Ga", 0.9967, 0.4971, 0.0017], ["Ga", 0.1598, 0.8296, 0.0026], ["Ga", 0.9975, 0.0005, 0.002], ["Ga", 0.1706, 0.3426, 0.9979], ["Ga", 0.3401, 0.6849, 0.001], ["Ga", 0.335, 0.1592, 0.9982], ["Ga", 0.502, 0.5048, 0.0003], ["Ga", 0.6697, 0.8345, 0.0008], ["Ga", 0.4856, 0.9815, 0.9995], ["Ga", 0.6621, 0.3331, 0.9974], ["Ga", 0.8314, 0.6635, 0.9994], ["Ga", 0.8336, 0.165, 0.0001], ["N", 0.1654, 0.6647, 0.0145], ["N", 0.3293, 0.9935, 0.0151], ["N", 0.1708, 0.1716, 0.0111], ["N", 0.3355, 0.5097, 0.0126], ["N", 0.508, 0.835, 0.017], ["N", 0.4966, 0.3329, 0.013], ["N", 0.6684, 0.6676, 0.0143], ["N", 0.8327, 0.0007, 0.0155], ["N", 0.6583, 0.161, 0.01], ["N", 0.8279, 0.4951, 0.0139], ["N", 0.9943, 0.8313, 0.0153], ["N", 0.0011, 0.3307, 0.0142], ["Ga", 0.1668, 0.6663, 0.0574], ["Ga", 0.3333, 0.9996, 0.0574], ["Ga", 0.168, 0.1681, 0.0559], ["Ga", 0.3337, 0.5014, 0.0564], ["Ga", 0.5014, 0.8337, 0.0584], ["Ga", 0.4998, 0.3332, 0.0562], ["Ga", 0.6673, 0.6672, 0.0569], ["Ga", 0.8328, 0.9997, 0.0575], ["Ga", 0.6653, 0.166, 0.0556], ["Ga", 0.832, 0.4993, 0.0567], ["Ga", 0.9986, 0.8326, 0.0575], ["Ga", 0.0007, 0.3325, 0.0569], ["N", 0.0, 0.5, 0.071], ["N", 0.1667, 0.8333, 0.071], ["N", 0.0, 0.0, 0.071], ["N", 0.1667, 0.3333, 0.071], ["N", 0.3333, 0.6667, 0.071], ["N", 0.3333, 0.1667, 0.071], ["N", 0.5, 0.5, 0.071], ["N", 0.6667, 0.8333, 0.071], ["N", 0.5, 0.0, 0.071], ["N", 0.6667, 0.3333, 0.071], ["N", 0.8333, 0.6667, 0.071], ["N", 0.8333, 0.1667, 0.071], ["Ga", 0.0, 0.5, 0.1139], ["Ga", 0.1667, 0.8333, 0.1139], ["Ga", 0.0, 0.0, 0.1139], ["Ga", 0.1667, 0.3333, 0.1139], ["Ga", 0.3333, 0.6667, 0.1139], ["Ga", 0.3333, 0.1667, 0.1139], ["Ga", 0.5, 0.5, 0.1139], ["Ga", 0.6667, 0.8333, 0.1139], ["Ga", 0.5, 0.0, 0.1139], ["Ga", 0.6667, 0.3333, 0.1139], ["Ga", 0.8333, 0.6667, 0.1139], ["Ga", 0.8333, 0.1667, 0.1139], ["N", 0.1667, 0.6667, 0.1279], ["N", 0.3333, 1.0, 0.1279], ["N", 0.1667, 0.1667, 0.1279], ["N", 0.3333, 0.5, 0.1279], ["N", 0.5, 0.8333, 0.1279], ["N", 0.5, 0.3333, 0.1279], ["N", 0.6667, 0.6667, 0.1279], ["N", 0.8333, 1.0, 0.1279], ["N", 0.6667, 0.1667, 0.1279], ["N", 0.8333, 0.5, 0.1279], ["N", 0.0, 0.8333, 0.1279], ["N", 1.0, 0.3333, 0.1279], ["Ga", 0.1667, 0.6667, 0.1708], ["Ga", 0.3333, 1.0, 0.1708], ["Ga", 0.1667, 0.1667, 0.1708], ["Ga", 0.3333, 0.5, 0.1708], ["Ga", 0.5, 0.8333, 0.1708], ["Ga", 0.5, 0.3333, 0.1708], ["Ga", 0.6667, 0.6667, 0.1708], ["Ga", 0.8333, 1.0, 0.1708], ["Ga", 0.6667, 0.1667, 0.1708], ["Ga", 0.8333, 0.5, 0.1708], ["Ga", 0.0, 0.8333, 0.1708], ["Ga", 1.0, 0.3333, 0.1708], ["N", 0.0, 0.5, 0.1848], ["N", 0.1667, 0.8333, 0.1848], ["N", 0.0, 0.0, 0.1848], ["N", 0.1667, 0.3333, 0.1848], ["N", 0.3333, 0.6667, 0.1848], ["N", 0.3333, 0.1667, 0.1848], ["N", 0.5, 0.5, 0.1848], ["N", 0.6667, 0.8333, 0.1848], ["N", 0.5, 0.0, 0.1848], ["N", 0.6667, 0.3333, 0.1848], ["N", 0.8333, 0.6667, 0.1848], ["N", 0.8333, 0.1667, 0.1848], ["Ga", 0.0, 0.5, 0.2277], ["Ga", 0.1667, 0.8333, 0.2277], ["Ga", 0.0, 0.0, 0.2277], ["Ga", 0.1667, 0.3333, 0.2277], ["Ga", 0.3333, 0.6667, 0.2277], ["Ga", 0.3333, 0.1667, 0.2277], ["Ga", 0.5, 0.5, 0.2277], ["Ga", 0.6667, 0.8333, 0.2277], ["Ga", 0.5, 0.0, 0.2277], ["Ga", 0.6667, 0.3333, 0.2277], ["Ga", 0.8333, 0.6667, 0.2277], ["Ga", 0.8333, 0.1667, 0.2277], ["N", 0.1667, 0.6667, 0.2418], ["N", 0.3333, 1.0, 0.2418], ["N", 0.1667, 0.1667, 0.2418], ["N", 0.3333, 0.5, 0.2418], ["N", 0.5, 0.8333, 0.2418], ["N", 0.5, 0.3333, 0.2418], ["N", 0.6667, 0.6667, 0.2418], ["N", 0.8333, 1.0, 0.2418], ["N", 0.6667, 0.1667, 0.2418], ["N", 0.8333, 0.5, 0.2418], ["N", 0.0, 0.8333, 0.2418], ["N", 1.0, 0.3333, 0.2418], ["H", 0.3333, 1.0, 0.2641], ["H", 0.1667, 0.1667, 0.2641], ["H", 0.3333, 0.5, 0.2641], ["H", 0.5, 0.8333, 0.2641], ["H", 0.6667, 0.6667, 0.2641], ["H", 0.6667, 0.1667, 0.2641], ["H", 0.8333, 0.5, 0.2641], ["H", 0.0, 0.8333, 0.2641], ["H", 1.0, 0.3333, 0.2641], ["Ti", 0.0893, 0.8725, 0.7887], ["N", 0.6709, 0.8585, 0.6562], ["O", 0.9861, 0.4714, 0.9626], ["O", 0.4939, 0.1765, 0.7016], ["Ti", 0.8447, 0.5131, 0.6805], ["O", 0.9809, 0.0786, 0.8118], ["O", 0.2798, 0.2909, 0.808], ["O", 0.7341, 0.6474, 0.8318], ["O", 0.66, 0.8535, 0.9605], ["O", 0.5167, 0.5249, 0.9593], ["Ti", 0.5223, 0.3883, 0.8793], ["Ti", 0.3292, 0.9918, 0.679], ["N", 0.1539, 0.6436, 0.9163], ["N", 0.8243, 0.1838, 0.7979], ["Ti", 0.3649, 0.4681, 0.9309], ["N", 0.7147, 0.514, 0.893], ["Al", 0.1952, 0.6316, 0.8174], ["O", 0.1582, 0.3319, 0.6542], ["Ti", 0.6837, 0.1879, 0.6824], ["O", 0.208, 0.4034, 0.9569], ["O", 0.3432, 0.1633, 0.6556], ["O", 0.0849, 0.4571, 0.8107], ["O", 0.9676, 0.0997, 0.9086], ["Al", 0.3313, 0.8404, 0.7444], ["O", 0.0847, 0.3237, 0.7589], ["Ti", 0.0452, 0.2642, 0.8858], ["O", 0.4911, 0.5196, 0.8639], ["O", 0.4227, 0.2418, 0.8526], ["O", 0.3765, 0.9378, 0.8537], ["O", 0.3958, 0.8295, 0.9672], ["Ti", 0.9768, 0.8107, 0.6794], ["O", 0.9595, 0.6679, 0.7038], ["Ti", 0.6597, 0.0713, 0.7725], ["O", 0.6578, 0.0047, 0.6986], ["Ti", 0.5003, 0.9075, 0.8308], ["Ti", 0.9825, 0.3304, 0.6812], ["O", 0.2636, 0.6578, 0.7539], ["O", 0.534, 0.0323, 0.8016], ["N", 0.3858, 0.5064, 0.7524], ["Ti", 0.8369, 0.0159, 0.6784], ["N", 0.8534, 0.6665, 0.6562], ["N", 0.9994, 0.1749, 0.6989], ["N", 0.507, 0.5851, 0.803], ["Ti", 0.8199, 0.0064, 0.9371], ["O", 0.5048, 0.8793, 0.7567], ["O", 0.3614, 0.6661, 0.6547], ["Ti", 0.6754, 0.519, 0.9363], ["N", 0.8217, 0.6498, 0.9573], ["O", 0.6565, 0.8695, 0.8178], ["N", 0.8322, 0.3337, 0.7009], ["Ti", 0.4626, 0.6993, 0.7731], ["O", 0.8514, 0.845, 0.914], ["Al", 0.4802, 0.2277, 0.9351], ["O", 0.5306, 0.1641, 0.9048], ["O", 0.9916, 0.7689, 0.8636], ["Ti", 0.2499, 0.1705, 0.8379], ["O", 0.3655, 0.1177, 0.9609], ["Ti", 0.6979, 0.6305, 0.7876], ["Ti", 0.5265, 0.8334, 0.6784], ["Ti", 0.9684, 0.1512, 0.777], ["O", 0.8049, 0.0161, 0.7567], ["O", 0.6473, 0.0367, 0.8563], ["O", 0.8625, 0.8646, 0.7078], ["O", 0.1213, 0.8116, 0.9631], ["Ti", 0.5378, 0.0182, 0.8895], ["O", 0.8928, 0.7643, 0.7765], ["Ti", 0.9131, 0.3416, 0.8248], ["N", 0.8293, 0.1751, 0.6573], ["O", 0.173, 0.476, 0.7011], ["N", 0.2275, 0.917, 0.7599], ["N", 0.4879, 0.6553, 0.7007], ["Ti", 0.5591, 0.5771, 0.727], ["O", 0.3726, 0.7317, 0.8064], ["Ti", 0.9922, 0.9542, 0.8873], ["O", 0.2221, 0.447, 0.8992], ["Ti", 0.8291, 0.594, 0.8586], ["O", 0.9558, 0.3323, 0.9091], ["O", 0.4389, 0.6566, 0.9219], ["O", 0.4746, 0.9838, 0.6563], ["Ti", 0.0811, 0.4617, 0.9328], ["O", 0.1998, 0.6638, 0.8565], ["O", 0.1641, 0.863, 0.6577], ["Ti", 0.5696, 0.6761, 0.8402], ["N", 0.1131, 0.9004, 0.9106], ["Al", 0.5128, 0.8314, 0.9375], ["O", 0.654, 0.9822, 0.9167], ["O", 0.9793, 0.4867, 0.6569], ["Ti", 0.8565, 0.8812, 0.7472], ["N", 0.6225, 0.4538, 0.7094], ["O", 0.8541, 0.1447, 0.9606], ["O", 0.1851, 0.03, 0.7017], ["Ti", 0.3038, 0.6664, 0.8907], ["N", 0.9356, 0.2344, 0.8535], ["Ti", 0.3474, 0.5085, 0.6775], ["O", 0.3423, 0.8799, 0.7065], ["N", 0.1173, 0.7434, 0.8106], ["Ti", 0.9713, 0.8292, 0.942], ["Ti", 0.8231, 0.0389, 0.8351], ["O", 0.9624, 0.9701, 0.962], ["O", 0.8485, 0.4599, 0.8404], ["Ti", 0.1705, 0.8272, 0.8467], ["Ti", 0.4163, 0.3992, 0.7814], ["O", 0.472, 0.7458, 0.8607], ["O", 0.6385, 0.3505, 0.9556], ["N", 0.6619, 0.3374, 0.6577], ["N", 0.6544, 0.7248, 0.7559], ["N", 0.9923, 0.0054, 0.6577], ["Ti", 0.2066, 0.4788, 0.74], ["N", 0.608, 0.4549, 0.7697], ["O", 0.325, 0.3379, 0.6961], ["N", 0.3912, 0.858, 0.9085], ["O", 0.1392, 0.1519, 0.8695], ["N", 0.4389, 0.3557, 0.9164], ["Ti", 0.5644, 0.3047, 0.7391], ["Ti", 0.5033, 0.3352, 0.6765], ["Ti", 0.2155, 0.0643, 0.7418], ["O", 0.176, 0.9869, 0.8245], ["O", 0.6437, 0.2033, 0.7526], ["O", 0.4755, 0.4721, 0.6534], ["Ti", 0.2227, 0.8287, 0.9284], ["Ti", 0.1419, 0.1739, 0.6792], ["O", 0.3799, 0.2352, 0.7537], ["O", 0.8577, 0.9318, 0.8593], ["N", 0.0508, 0.0254, 0.7598]]}, "structure_after_r2scan": {"lattice_angstrom": [[9.567, 5.524, 0.0], [-9.567, 5.524, 0.0], [0.0, 0.0, 45.62]], "sites_fractional": [["Ga", 0.9988, 0.4998, 0.6152], ["Ga", 0.1649, 0.836, 0.6163], ["Ga", 0.9987, 0.9995, 0.6162], ["Ga", 0.1652, 0.3324, 0.6134], ["Ga", 0.336, 0.6677, 0.6147], ["Ga", 0.3349, 0.167, 0.6147], ["Ga", 0.4993, 0.4986, 0.6135], ["Ga", 0.6686, 0.8347, 0.6153], ["Ga", 0.4979, 0.9981, 0.6147], ["Ga", 0.6676, 0.3343, 0.6161], ["Ga", 0.8335, 0.6665, 0.6151], ["Ga", 0.8324, 0.1664, 0.6155], ["N", 0.1672, 0.6689, 0.6027], ["N", 0.3319, 0.9988, 0.6011], ["N", 0.1674, 0.1658, 0.6011], ["N", 0.3324, 0.4998, 0.6004], ["N", 0.5008, 0.8342, 0.6006], ["N", 0.5011, 0.3325, 0.6004], ["N", 0.6666, 0.6667, 0.6013], ["N", 0.8346, 0.0018, 0.6006], ["N", 0.6648, 0.1658, 0.6016], ["N", 0.8334, 0.4995, 0.6007], ["N", 0.0003, 0.8343, 0.601], ["N", 0.9989, 0.3341, 0.6008], ["Ga", 0.1666, 0.6673, 0.5589], ["Ga", 0.333, 0.9996, 0.5583], ["Ga", 0.1665, 0.1659, 0.5583], ["Ga", 0.3332, 0.5001, 0.5579], ["Ga", 0.5005, 0.8338, 0.5581], ["Ga", 0.5004, 0.3329, 0.558], ["Ga", 0.6671, 0.6671, 0.5583], ["Ga", 0.8338, 0.0005, 0.5583], ["Ga", 0.6665, 0.1667, 0.5586], ["Ga", 0.8331, 0.4998, 0.5583], ["Ga", 0.0002, 0.8338, 0.5585], ["Ga", 0.9994, 0.3333, 0.5582], ["N", 0.0, 0.5, 0.5441], ["N", 0.1667, 0.8333, 0.5441], ["N", 0.0, 0.0, 0.5441], ["N", 0.1667, 0.3333, 0.5441], ["N", 0.3333, 0.6667, 0.5441], ["N", 0.3333, 0.1667, 0.5441], ["N", 0.5, 0.5, 0.5441], ["N", 0.6667, 0.8333, 0.5441], ["N", 0.5, 0.0, 0.5441], ["N", 0.6667, 0.3333, 0.5441], ["N", 0.8333, 0.6667, 0.5441], ["N", 0.8333, 0.1667, 0.5441], ["Ga", 0.0, 0.5, 0.5012], ["Ga", 0.1667, 0.8333, 0.5012], ["Ga", 0.0, 0.0, 0.5012], ["Ga", 0.1667, 0.3333, 0.5012], ["Ga", 0.3333, 0.6667, 0.5012], ["Ga", 0.3333, 0.1667, 0.5012], ["Ga", 0.5, 0.5, 0.5012], ["Ga", 0.6667, 0.8333, 0.5012], ["Ga", 0.5, 0.0, 0.5012], ["Ga", 0.6667, 0.3333, 0.5012], ["Ga", 0.8333, 0.6667, 0.5012], ["Ga", 0.8333, 0.1667, 0.5012], ["N", 0.1667, 0.6667, 0.4871], ["N", 0.3333, 1.0, 0.4871], ["N", 0.1667, 0.1667, 0.4871], ["N", 0.3333, 0.5, 0.4871], ["N", 0.5, 0.8333, 0.4871], ["N", 0.5, 0.3333, 0.4871], ["N", 0.6667, 0.6667, 0.4871], ["N", 0.8333, 1.0, 0.4871], ["N", 0.6667, 0.1667, 0.4871], ["N", 0.8333, 0.5, 0.4871], ["N", 0.0, 0.8333, 0.4871], ["N", 1.0, 0.3333, 0.4871], ["Ga", 0.1667, 0.6667, 0.4442], ["Ga", 0.3333, 1.0, 0.4442], ["Ga", 0.1667, 0.1667, 0.4442], ["Ga", 0.3333, 0.5, 0.4442], ["Ga", 0.5, 0.8333, 0.4442], ["Ga", 0.5, 0.3333, 0.4442], ["Ga", 0.6667, 0.6667, 0.4442], ["Ga", 0.8333, 1.0, 0.4442], ["Ga", 0.6667, 0.1667, 0.4442], ["Ga", 0.8333, 0.5, 0.4442], ["Ga", 0.0, 0.8333, 0.4442], ["Ga", 1.0, 0.3333, 0.4442], ["N", 0.0, 0.5, 0.4302], ["N", 0.1667, 0.8333, 0.4302], ["N", 0.0, 0.0, 0.4302], ["N", 0.1667, 0.3333, 0.4302], ["N", 0.3333, 0.6667, 0.4302], ["N", 0.3333, 0.1667, 0.4302], ["N", 0.5, 0.5, 0.4302], ["N", 0.6667, 0.8333, 0.4302], ["N", 0.5, 0.0, 0.4302], ["N", 0.6667, 0.3333, 0.4302], ["N", 0.8333, 0.6667, 0.4302], ["N", 0.8333, 0.1667, 0.4302], ["Ga", 0.0, 0.5, 0.3873], ["Ga", 0.1667, 0.8333, 0.3873], ["Ga", 0.0, 0.0, 0.3873], ["Ga", 0.1667, 0.3333, 0.3873], ["Ga", 0.3333, 0.6667, 0.3873], ["Ga", 0.3333, 0.1667, 0.3873], ["Ga", 0.5, 0.5, 0.3873], ["Ga", 0.6667, 0.8333, 0.3873], ["Ga", 0.5, 0.0, 0.3873], ["Ga", 0.6667, 0.3333, 0.3873], ["Ga", 0.8333, 0.6667, 0.3873], ["Ga", 0.8333, 0.1667, 0.3873], ["N", 0.1667, 0.6667, 0.3733], ["N", 0.3333, 1.0, 0.3733], ["N", 0.1667, 0.1667, 0.3733], ["N", 0.3333, 0.5, 0.3733], ["N", 0.5, 0.8333, 0.3733], ["N", 0.5, 0.3333, 0.3733], ["N", 0.6667, 0.6667, 0.3733], ["N", 0.8333, 1.0, 0.3733], ["N", 0.6667, 0.1667, 0.3733], ["N", 0.8333, 0.5, 0.3733], ["N", 0.0, 0.8333, 0.3733], ["N", 1.0, 0.3333, 0.3733], ["H", 0.3333, 1.0, 0.3509], ["H", 0.1667, 0.1667, 0.3509], ["H", 0.3333, 0.5, 0.3509], ["H", 0.5, 0.8333, 0.3509], ["H", 0.6667, 0.6667, 0.3509], ["H", 0.6667, 0.1667, 0.3509], ["H", 0.8333, 0.5, 0.3509], ["H", 0.0, 0.8333, 0.3509], ["H", 1.0, 0.3333, 0.3509], ["Ga", 0.9976, 0.4978, 0.0015], ["Ga", 0.1607, 0.8304, 0.0024], ["Ga", 0.9983, 0.0011, 0.002], ["Ga", 0.1717, 0.3435, 0.9979], ["Ga", 0.3412, 0.6857, 0.0007], ["Ga", 0.3364, 0.1602, 0.9983], ["Ga", 0.5026, 0.5052, 0.0002], ["Ga", 0.6703, 0.8354, 0.0008], ["Ga", 0.4868, 0.9826, 0.9994], ["Ga", 0.663, 0.3339, 0.9972], ["Ga", 0.8315, 0.6636, 0.9993], ["Ga", 0.8349, 0.1659, 0.9998], ["N", 0.1665, 0.6656, 0.0144], ["N", 0.3301, 0.9939, 0.0151], ["N", 0.1718, 0.1723, 0.0113], ["N", 0.3367, 0.5106, 0.0127], ["N", 0.5085, 0.8359, 0.0171], ["N", 0.498, 0.3338, 0.0131], ["N", 0.6688, 0.6682, 0.0143], ["N", 0.8335, 0.0016, 0.0155], ["N", 0.6597, 0.162, 0.0101], ["N", 0.8288, 0.4955, 0.0139], ["N", 0.9953, 0.8319, 0.0153], ["N", 0.0022, 0.3315, 0.0141], ["Ga", 0.1669, 0.6664, 0.0572], ["Ga", 0.3333, 0.9995, 0.0573], ["Ga", 0.1681, 0.1683, 0.0558], ["Ga", 0.3339, 0.5017, 0.0563], ["Ga", 0.5015, 0.8338, 0.0583], ["Ga", 0.5, 0.3334, 0.0561], ["Ga", 0.6673, 0.6673, 0.0568], ["Ga", 0.8328, 0.9999, 0.0574], ["Ga", 0.6653, 0.166, 0.0554], ["Ga", 0.832, 0.4994, 0.0566], ["Ga", 0.9986, 0.8326, 0.0574], ["Ga", 0.0007, 0.3326, 0.0567], ["N", 0.0, 0.5, 0.071], ["N", 0.1667, 0.8333, 0.071], ["N", 0.0, 0.0, 0.071], ["N", 0.1667, 0.3333, 0.071], ["N", 0.3333, 0.6667, 0.071], ["N", 0.3333, 0.1667, 0.071], ["N", 0.5, 0.5, 0.071], ["N", 0.6667, 0.8333, 0.071], ["N", 0.5, 0.0, 0.071], ["N", 0.6667, 0.3333, 0.071], ["N", 0.8333, 0.6667, 0.071], ["N", 0.8333, 0.1667, 0.071], ["Ga", 0.0, 0.5, 0.1139], ["Ga", 0.1667, 0.8333, 0.1139], ["Ga", 0.0, 0.0, 0.1139], ["Ga", 0.1667, 0.3333, 0.1139], ["Ga", 0.3333, 0.6667, 0.1139], ["Ga", 0.3333, 0.1667, 0.1139], ["Ga", 0.5, 0.5, 0.1139], ["Ga", 0.6667, 0.8333, 0.1139], ["Ga", 0.5, 0.0, 0.1139], ["Ga", 0.6667, 0.3333, 0.1139], ["Ga", 0.8333, 0.6667, 0.1139], ["Ga", 0.8333, 0.1667, 0.1139], ["N", 0.1667, 0.6667, 0.1279], ["N", 0.3333, 1.0, 0.1279], ["N", 0.1667, 0.1667, 0.1279], ["N", 0.3333, 0.5, 0.1279], ["N", 0.5, 0.8333, 0.1279], ["N", 0.5, 0.3333, 0.1279], ["N", 0.6667, 0.6667, 0.1279], ["N", 0.8333, 1.0, 0.1279], ["N", 0.6667, 0.1667, 0.1279], ["N", 0.8333, 0.5, 0.1279], ["N", 0.0, 0.8333, 0.1279], ["N", 1.0, 0.3333, 0.1279], ["Ga", 0.1667, 0.6667, 0.1708], ["Ga", 0.3333, 1.0, 0.1708], ["Ga", 0.1667, 0.1667, 0.1708], ["Ga", 0.3333, 0.5, 0.1708], ["Ga", 0.5, 0.8333, 0.1708], ["Ga", 0.5, 0.3333, 0.1708], ["Ga", 0.6667, 0.6667, 0.1708], ["Ga", 0.8333, 1.0, 0.1708], ["Ga", 0.6667, 0.1667, 0.1708], ["Ga", 0.8333, 0.5, 0.1708], ["Ga", 0.0, 0.8333, 0.1708], ["Ga", 1.0, 0.3333, 0.1708], ["N", 0.0, 0.5, 0.1848], ["N", 0.1667, 0.8333, 0.1848], ["N", 0.0, 0.0, 0.1848], ["N", 0.1667, 0.3333, 0.1848], ["N", 0.3333, 0.6667, 0.1848], ["N", 0.3333, 0.1667, 0.1848], ["N", 0.5, 0.5, 0.1848], ["N", 0.6667, 0.8333, 0.1848], ["N", 0.5, 0.0, 0.1848], ["N", 0.6667, 0.3333, 0.1848], ["N", 0.8333, 0.6667, 0.1848], ["N", 0.8333, 0.1667, 0.1848], ["Ga", 0.0, 0.5, 0.2277], ["Ga", 0.1667, 0.8333, 0.2277], ["Ga", 0.0, 0.0, 0.2277], ["Ga", 0.1667, 0.3333, 0.2277], ["Ga", 0.3333, 0.6667, 0.2277], ["Ga", 0.3333, 0.1667, 0.2277], ["Ga", 0.5, 0.5, 0.2277], ["Ga", 0.6667, 0.8333, 0.2277], ["Ga", 0.5, 0.0, 0.2277], ["Ga", 0.6667, 0.3333, 0.2277], ["Ga", 0.8333, 0.6667, 0.2277], ["Ga", 0.8333, 0.1667, 0.2277], ["N", 0.1667, 0.6667, 0.2418], ["N", 0.3333, 1.0, 0.2418], ["N", 0.1667, 0.1667, 0.2418], ["N", 0.3333, 0.5, 0.2418], ["N", 0.5, 0.8333, 0.2418], ["N", 0.5, 0.3333, 0.2418], ["N", 0.6667, 0.6667, 0.2418], ["N", 0.8333, 1.0, 0.2418], ["N", 0.6667, 0.1667, 0.2418], ["N", 0.8333, 0.5, 0.2418], ["N", 0.0, 0.8333, 0.2418], ["N", 1.0, 0.3333, 0.2418], ["H", 0.3333, 1.0, 0.2641], ["H", 0.1667, 0.1667, 0.2641], ["H", 0.3333, 0.5, 0.2641], ["H", 0.5, 0.8333, 0.2641], ["H", 0.6667, 0.6667, 0.2641], ["H", 0.6667, 0.1667, 0.2641], ["H", 0.8333, 0.5, 0.2641], ["H", 0.0, 0.8333, 0.2641], ["H", 1.0, 0.3333, 0.2641], ["Ti", 0.0923, 0.8692, 0.7891], ["N", 0.674, 0.8582, 0.6562], ["O", 0.9853, 0.4714, 0.9625], ["O", 0.4969, 0.1743, 0.7008], ["Ti", 0.8578, 0.5144, 0.6793], ["O", 0.9794, 0.072, 0.8117], ["O", 0.2806, 0.2864, 0.8083], ["O", 0.7344, 0.6455, 0.8327], ["O", 0.6606, 0.852, 0.9606], ["O", 0.516, 0.5213, 0.9594], ["Ti", 0.5208, 0.3857, 0.8793], ["Ti", 0.3341, 0.9924, 0.6796], ["N", 0.1586, 0.6435, 0.917], ["N", 0.8277, 0.1853, 0.7975], ["Ti", 0.3643, 0.4662, 0.9307], ["N", 0.7125, 0.5135, 0.8936], ["Al", 0.1985, 0.6281, 0.8182], ["O", 0.1597, 0.3305, 0.6543], ["Ti", 0.6889, 0.188, 0.6834], ["O", 0.2079, 0.403, 0.9572], ["O", 0.3446, 0.1639, 0.6557], ["O", 0.0854, 0.4535, 0.8122], ["O", 0.971, 0.1003, 0.9092], ["Al", 0.3352, 0.8393, 0.7448], ["O", 0.0901, 0.3233, 0.7591], ["Ti", 0.0467, 0.2624, 0.8856], ["O", 0.4837, 0.5113, 0.8634], ["O", 0.4249, 0.2364, 0.8528], ["O", 0.3788, 0.9352, 0.854], ["O", 0.3976, 0.8305, 0.967], ["Ti", 0.9808, 0.8107, 0.6794], ["O", 0.9655, 0.667, 0.7032], ["Ti", 0.6634, 0.0699, 0.7724], ["O", 0.6627, 0.0054, 0.6984], ["Ti", 0.5042, 0.9074, 0.8307], ["Ti", 0.9881, 0.3286, 0.6814], ["O", 0.2675, 0.6572, 0.7543], ["O", 0.5376, 0.031, 0.8017], ["N", 0.3895, 0.506, 0.7531], ["Ti", 0.8406, 0.0178, 0.6785], ["N", 0.8578, 0.6666, 0.656], ["N", 0.0035, 0.1737, 0.6992], ["N", 0.5107, 0.5831, 0.8032], ["Ti", 0.8206, 0.0055, 0.9371], ["O", 0.508, 0.8767, 0.757], ["O", 0.3659, 0.6661, 0.6547], ["Ti", 0.6741, 0.5186, 0.9363], ["N", 0.8217, 0.6503, 0.9574], ["O", 0.658, 0.8667, 0.8185], ["N", 0.8394, 0.3347, 0.7011], ["Ti", 0.4655, 0.6975, 0.7734], ["O", 0.8547, 0.8471, 0.9145], ["Al", 0.4814, 0.2266, 0.9351], ["O", 0.5321, 0.1617, 0.9053], ["O", 0.993, 0.7611, 0.8642], ["Ti", 0.2527, 0.1676, 0.8383], ["O", 0.3664, 0.119, 0.9611], ["Ti", 0.7015, 0.6274, 0.7882], ["Ti", 0.5288, 0.8325, 0.678], ["Ti", 0.9701, 0.1516, 0.7774], ["O", 0.8082, 0.0152, 0.7569], ["O", 0.6492, 0.0344, 0.8564], ["O", 0.8671, 0.8623, 0.7085], ["O", 0.1213, 0.8115, 0.9631], ["Ti", 0.5387, 0.0164, 0.8894], ["O", 0.8966, 0.7636, 0.7772], ["Ti", 0.9123, 0.3389, 0.8254], ["N", 0.8333, 0.1748, 0.6575], ["O", 0.1753, 0.475, 0.7011], ["N", 0.2317, 0.9167, 0.7604], ["N", 0.4886, 0.6549, 0.7007], ["Ti", 0.5593, 0.578, 0.727], ["O", 0.3764, 0.7274, 0.8073], ["Ti", 0.9971, 0.9562, 0.8879], ["O", 0.2251, 0.4465, 0.8995], ["Ti", 0.83, 0.5918, 0.8591], ["O", 0.9582, 0.3331, 0.9085], ["O", 0.4418, 0.6554, 0.9222], ["O", 0.4751, 0.9811, 0.6561], ["Ti", 0.081, 0.4598, 0.933], ["O", 0.2018, 0.6616, 0.857], ["O", 0.167, 0.864, 0.6578], ["Ti", 0.5688, 0.671, 0.8406], ["N", 0.1155, 0.9004, 0.9108], ["Al", 0.515, 0.8305, 0.9374], ["O", 0.6562, 0.9788, 0.9165], ["O", 0.9858, 0.4866, 0.6563], ["Ti", 0.8605, 0.88, 0.7477], ["N", 0.614, 0.4477, 0.7109], ["O", 0.8533, 0.1449, 0.9605], ["O", 0.1907, 0.0312, 0.7021], ["Ti", 0.3091, 0.6652, 0.8906], ["N", 0.9356, 0.2291, 0.8536], ["Ti", 0.3489, 0.5062, 0.6775], ["O", 0.3454, 0.8796, 0.707], ["N", 0.1224, 0.7415, 0.8109], ["Ti", 0.9708, 0.8277, 0.9424], ["Ti", 0.8261, 0.0327, 0.8355], ["O", 0.9625, 0.9696, 0.9624], ["O", 0.8451, 0.4551, 0.8409], ["Ti", 0.173, 0.8244, 0.8473], ["Ti", 0.4192, 0.3983, 0.7823], ["O", 0.4739, 0.743, 0.8617], ["O", 0.6383, 0.35, 0.9557], ["N", 0.6671, 0.3395, 0.6581], ["N", 0.6568, 0.7214, 0.7567], ["N", 0.9945, 0.0033, 0.6579], ["Ti", 0.2112, 0.4787, 0.74], ["N", 0.6136, 0.4483, 0.7723], ["O", 0.3232, 0.3376, 0.6964], ["N", 0.3936, 0.8561, 0.9085], ["O", 0.1428, 0.1515, 0.8699], ["N", 0.4386, 0.3535, 0.9164], ["Ti", 0.5681, 0.3061, 0.7407], ["Ti", 0.5078, 0.3322, 0.6768], ["Ti", 0.219, 0.0637, 0.7422], ["O", 0.1759, 0.9825, 0.8253], ["O", 0.6459, 0.1975, 0.7513], ["O", 0.4768, 0.4684, 0.6536], ["Ti", 0.2256, 0.8277, 0.9287], ["Ti", 0.1469, 0.1729, 0.6795], ["O", 0.383, 0.2367, 0.7538], ["O", 0.8629, 0.9268, 0.8595], ["N", 0.0549, 0.0251, 0.7598]]}, "definitions": "The barrier for holes is the channel's valence edge less the insulator's, and that for electrons is the insulator's conduction edge less the channel's. By our own rule, the glass's valence edge passes over one filled level for every 20 anions, which in oxides usually puts it 0.2 to 0.7 eV under the highest, and with nitrogen can put it further. Its conduction edge passes over up to as many empty levels that are spread over fewer than ten atoms.", "run_times": ["r²SCAN and HSE06 on the channel's crystal (4 atoms): 11 s on 16 vCPUs (Intel Xeon).", "melt, quench and vibrations of the glass with PET-MAD, 6 runs (108 atoms): 963 to 1,600 s each on 4 vCPUs (AMD EPYC, Intel Xeon).", "r²SCAN relaxation of the glass in the DFT code, 6 runs (108 atoms): 218 to 569 s each on 16 vCPUs (Intel Xeon).", "levels of the glass in the DFT code, once with HSE06 and twice with dielectric-dependent PBE0, 6 runs (108 atoms): 482 to 728 s each on 16 vCPUs (Intel Xeon).", "melt and quench of the insulator on the channel with PET-MAD, 10 runs (292 atoms): 790 to 1,456 s each on 16 vCPUs (AMD EPYC, Intel Xeon).", "r²SCAN relaxation of the stack in the DFT code, 10 runs (382 atoms): 451 to 1,203 s each on 16 vCPUs (Intel Xeon)."]}